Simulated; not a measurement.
{"formula": "YAl3", "space_group": "Pm-3m", "property": "Seebeck coefficient against doping and temperature", "of": {"carriers": "holes"}, "method": {"name": "Boltzmann equation at a constant relaxation time, on r²SCAN's bands with spin–orbit coupling", "program": "The DFT code and BoltzTraP2 26.3.1", "known_error": "In our tests on six undoped semimetals at 300 K, it had the wrong sign in four, and missed the measured coefficients by 9 to 177 μV/K. In later tests with the DFT code on ScAs and WSi₂, whose bands overlap by over 1 eV, it had the right signs, and missed their small coefficients by up to 7 μV/K. Our only test on a doped crystal whose bands overlap by over 0.1 eV in r²SCAN was Cu₃SbSe₄, which is really a semiconductor, and there it missed measured coefficients by up to 340 μV/K."}, "notes": ["Each mass is that of one parabolic band with as many holes and the same conductivity or Seebeck coefficient. Those are of the holes alone, and count the undoped crystal's own among them. The Seebeck mass is null where no such band was found.", "While one sign of carrier conducts, the coefficient depends on how the relaxation time changes with energy, and not on its length. The second set of values has scattering in proportion to the density of states, which in doped crystals missed measurements by more, nearly always falling short, and sometimes had the wrong sign. Among undoped semimetals it had the measured sign in CoSi, NbP, NbAs, TaAs and ScAs, but on r²SCAN's bands not in Fe₂VAl.", "Doping only moves the Fermi level in the static crystal's bands, which is crude at 10²¹ per cm³. Phonon drag and polarons are left out, and whether the crystal can be so doped or so heated isn't calculated."], "caution": "Some of these results are doubtful; see the notes after them.", "values": {"net_doping_per_cm3": [1e+18, 1e+19, 1e+20, 1e+21], "seebeck_coefficient_microvolt_per_K": {"300 K": [0, 0, 0, 0], "600 K": [0, 0, 0, -1], "900 K": [-1, -1, -1, -2]}, "seebeck_coefficient_with_scattering_by_density_of_states_microvolt_per_K": {"300 K": [0, 0, -1, -4], "600 K": [0, 0, -1, -4], "900 K": [-1, -1, -1, -4]}, "conductivity_over_relaxation_time_1e18_per_ohm_m_s": {"300 K": [720, 720, 720, 720], "600 K": [720, 720, 720, 720], "900 K": [720, 720, 720, 720]}, "undoped_seebeck_coefficient_microvolt_per_K": {"300 K": 0, "600 K": 0, "900 K": -1}, "undoped_seebeck_coefficient_with_scattering_by_density_of_states_microvolt_per_K": {"300 K": 0, "600 K": 0, "900 K": -1}, "undoped_conductivity_over_relaxation_time_1e18_per_ohm_m_s": {"300 K": 720, "600 K": 720, "900 K": 720}, "undoped_carriers_of_each_sign_per_cm3": {"300 K": 5.5e+21, "600 K": 5.5e+21, "900 K": 5.5e+21}, "fermi_level_below_the_valence_band_top_eV": {"300 K": [0.83, 0.84, 0.84, 0.91], "600 K": [0.83, 0.84, 0.84, 0.9], "900 K": [0.83, 0.84, 0.84, 0.9]}, "conductivity_mass_in_electron_masses": {"300 K": [0.41, 0.41, 0.41, 0.45], "600 K": [0.41, 0.41, 0.42, 0.46], "900 K": [0.42, 0.42, 0.43, 0.46]}, "seebeck_mass_in_electron_masses": {"300 K": [null, null, null, null], "600 K": [0.38, 0.38, 0.37, 0.26], "900 K": [0.42, 0.42, 0.41, 0.31]}, "doping_at_that_power_factor_per_cm3": {"300 K": 1e+17}, "seebeck_coefficient_at_that_power_factor_microvolt_per_K": {"300 K": 0}, "overlap_of_these_bands_eV": 3.29}, "structure": {"cell": {"a": 4.244}, "sites": [["Y", "1a", 0, 0, 0], ["Al", "3c", 0, 0.5, 0.5]], "relaxed_in": "r²SCAN", "starting_structure": "a calculated one from the Materials Project"}, "ground_state": {"method": "r²SCAN", "program": "dft", "energy_above_hull_meV_per_atom": 29, "magnetic_order": "none"}, "notes_on_the_results": {"notes": ["The undoped crystal's own electrons and holes change the coefficient by 10 μV/K or more up to 10²¹ per cm³ at 300 K, up to 10²¹ at 600 K and up to 10²¹ at 900 K, and the second set's often at heavier doping and lower temperature too. Those values, of which some even have their sign reversed, hang on the overlap, and on giving electrons and holes the same relaxation time. r²SCAN can close a real gap. HSE06 gives these bands no gap.", "The bands have an overlap of 3.29 eV, against an overlap of 3.27 eV without spin–orbit coupling. A narrow gap or an overlap can change much with the method, and these results with it.", "Within 0.3 eV of their top, the valence bands have maxima at a point near k = (0.38, 0.04, 0.04) (24 valleys) and at a point near k = (0.5, 0.1, 0) (12 valleys, 0.06 eV lower). Here k is in the reciprocal axes of the conventional cell. Valleys with a barrier of under 15 meV between them count as one.", "BoltzTraP2 interpolated the bands from 663 k-points that symmetry leaves distinct, and misses further points in and around the overlap by about 7 meV.", "If the real crystal has a gap, even HSE06 may leave it too narrow or closed, since the structure was relaxed without one, which can move the bonds that set it.", "The undoped values hang on the overlap, and the coefficient above all on the assumption that electrons and holes have the same relaxation time.", "The highest power factor is sought among the dopings of 10¹⁷ to 10²¹ per cm³ that give the coefficient the carriers' own sign, and leave the Fermi level within 0.5 eV of the overlap. At 300 K it is still rising at one of those limits. At 600 and 900 K there is no such doping. At 300 K its coefficient is under 100 μV/K in size, so the carriers' own conduction of heat would leave a poor thermoelectric.", "The remaining notes are on the crystal's structure and ground state.", "The crystal lies 29 meV per atom above another structure of this formula, one from the Materials Project in space group P6_3/mmc."]}, "run_times": {"this_property": ["r²SCAN+SOC single point with band energies (4 atoms, 686 k-points, bands at 28 k-points): 9 s on 4 vCPUs (AMD EPYC).", "r²SCAN+SOC single point with band energies, 3 runs (4 atoms, 686 k-points): from 6 s (bands at 253 k-points) to 7 s (bands at 264 k-points) on 16 vCPUs (AMD EPYC), summing to 20 s.", "BoltzTraP2, band interpolation and Boltzmann transport (4 atoms, 9 bands, 663 irreducible k-points): 27 s on 4 vCPUs (AMD EPYC).", "BoltzTraP2, band interpolation and search for valleys (4 atoms, 9 bands, 663 irreducible k-points): 20 s on 4 vCPUs (AMD EPYC).", "Together these used 9.1 vCPU-minutes."]}}